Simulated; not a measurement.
{"formula": "CaAg2GeSe4", "space_group": "I222", "property": "electric field gradients and quadrupole couplings", "method": {"name": "r²SCAN+rVV10", "program": "dft", "known_error": "In our tests on 74 crystals, 83 quadrupole couplings of various elements lay typically 10% from the measured ones, and within 25% four times in five, though small ones can be far off."}, "notes": ["The gradients are for atoms at rest. Vzz is the tensor's principal value of largest size. A coupling is the size of eQVzz/h, for the isotope's tabulated quadrupole moment Q (Stone, IAEA, INDC(NDS)-0833, 2021).", "The remaining notes are on the crystal's structure and ground state.", "r²SCAN+rVV10 puts Cu's and Ag's filled d levels too high, so such a compound's gap is typically 0.6 to 1.1 eV too narrow, and can close."], "caution": "Some of these results are doubtful; see the notes after them.", "values": {"sites": {"Ag": {"Vzz_1e21_V_per_m2": 12.2, "asymmetry": 0.92}, "Ca": {"Vzz_1e21_V_per_m2": -2.37, "asymmetry": 0.02, "Vzz_axis": "along b", "isotope": "43Ca", "quadrupole_coupling_size_MHz": 2.34, "highest_NQR_line_MHz": 0.501}, "Ge": {"Vzz_1e21_V_per_m2": 0.96, "asymmetry": 0.33, "isotope": "73Ge", "quadrupole_coupling_size_MHz": 4.53, "highest_NQR_line_MHz": 0.748}, "Se": {"Vzz_1e21_V_per_m2": 28.9, "asymmetry": 0.5}}}, "structure": {"cell": {"a": 7.121, "b": 7.367, "c": 7.431}, "sites": [["Ag", "4g", 0, 0.2997, 0], ["Ca", "2b", 0.5, 0, 0], ["Ge", "2c", 0, 0, 0.5], ["Se", "8k", 0.191, 0.1847, 0.3157]], "relaxed_in": "r²SCAN+rVV10", "starting_structure": "a calculated one, made by putting other elements into a structure from the Materials Project or the Crystallography Open Database and relaxing it with the learned potential PET-OMat"}, "ground_state": {"method": "r²SCAN+rVV10", "program": "dft", "energy_above_hull_meV_per_atom": 45, "magnetic_order": "none"}, "notes_on_the_results": {"notes": ["Where the asymmetry is near 1, Vzz's sign and axis say little."]}, "run_times": {"this_property": ["r²SCAN+rVV10 single point with electric field gradients (8 atoms, 192 k-points): 21 s on 4 vCPUs (AMD EPYC)."]}}